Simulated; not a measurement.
{"formula": "TiPd9Te2", "space_group": "P4/mmm", "property": "optical response and colour of a metal", "method": {"name": "r²SCAN", "program": "dft", "known_error": "In our tests on 21 metals, its reflectance near 633 nm missed the measured one by 4 percentage points in the median, but by 19 to 28 in copper, TiN and AuAl₂, and in an earlier test by 38 in VN."}, "notes": ["The spectrum is that of independent particles, without local fields or spin–orbit coupling. The free electrons' damping isn't calculated, but taken as 0.1 eV. The transitions between bands are smeared by 0.1 eV, and their lifetimes, which would smooth peaks and dips, are left out.", "A reflectance is a flat surface's at normal incidence, and the colour is that of its mirror reflection in daylight. They and ε are means over polarisations. The film is free-standing and has that mean ε, and the sunlight is AM1.5G. The sphere is far smaller than the wavelength, and a value for a range is a mean over photon energy.", "The lowest plasmon is taken as the first energy at which ε₁ rises through zero with an ε₂ under 2, or under 5 if that zero is sharp."], "values": {"unscreened_plasma_energy_of_free_electrons_eV": 3.14, "least_unscreened_plasma_energy_over_polarisations_eV": 2.44, "polarisation_of_plasmon_and_onset": "across c", "lowest_plasmon_eV": null, "interband_onset_eV": null, "reflectance_percent": {"450 nm": 55, "550 nm": 61, "633 nm": 61, "650 nm": 62}, "permittivity_at_633_nm": {"ε1": -2.8, "ε2": 29}, "interband_ε2": {"0.5 eV": 82, "0.75 eV": 48, "1 eV": 31, "1.25 eV": 24, "1.5 eV": 29, "2 eV": 28, "3 eV": 17, "5 eV": 7.2}, "plasmonic_quality_−ε1/ε2_at_633_nm": 0.1, "colour_CIELAB": {"L*": 82, "a*": 1, "b*": 5, "C*": 5}, "sunlight_absorbed_by_an_opaque_piece_percent": 40, "daylight_through_a_10_nm_film_percent": 19, "width_of_hyperbolic_range_eV": 0.0, "absorption_of_a_small_sphere_in_water_um2_per_um3": {"400 to 700 nm": 13, "700 to 1350 nm": 4.5}, "mean_interband_ε2_from_800_to_2500_nm": 39}, "structure": {"cell": {"a": 3.969, "c": 12.355}, "sites": [["Ti", "1a", 0, 0, 0], ["Pd", "1c", 0.5, 0.5, 0], ["Pd", "2e", 0, 0.5, 0.5], ["Pd", "2h", 0.5, 0.5, 0.3178], ["Pd", "4i", 0, 0.5, 0.15], ["Te", "2g", 0, 0, 0.3372]], "relaxed_in": "r²SCAN", "starting_structure": "a calculated one from the Alexandria database"}, "ground_state": {"method": "r²SCAN", "program": "dft", "energy_above_hull_meV_per_atom": 84, "magnetic_order": "none"}, "notes_on_the_results": {"notes": ["The free electrons' plasma energy is 3.14 eV (3.4 across c and 2.4 along c). The plasmon is given for light polarised across c, where the crystal conducts best. That polarisation's ε₁ first rises through zero at 1.13 eV, but with an ε₂ of 25 that is too damped to count as a plasmon. That polarisation has no plasmon up to 24 eV.", "Up to 8 eV, the mean ε₂ of the transitions between bands has a local peak of 34 at 1.7 eV. For light polarised across c, the ε₂ of the transitions between bands is already over 1 at 0.3 eV, the lowest energy that is looked at, so no onset is given.", "At 633 nm, by axis, ε is −5.4 + 29i across c and 2.4 + 30i along c. Depending on the polarisation, it reflects 63% across c and 59% along c, a contrast of 4 points.", "The absorption of a small sphere of it in water has no strong, clear peak between 0.5 and 5 eV, but rises to 69 μm² per μm³ by 5 eV. The sphere's plasmon needs ε₁ near −3.5 and a small ε₂.", "From 1.75 eV to 2.04 eV, ε₁ is negative for one polarisation and positive for another, and that is the widest of several such stretches. But to count as hyperbolic it has to be larger in size than ε₂ in both, and no such range is 0.05 eV wide. Within that stretch it comes nearest at 1.84 eV, where ε is −3.6 + 32i across c and 3.6 + 32i along c."]}, "run_times": {"this_property": ["r²SCAN single point with independent-particle optics (12 atoms, 324 k-points, 162-point k-mesh for the optics, 214 bands, k·p interpolation between the k-points): 3.1 min on 4 vCPUs (Intel Xeon)."]}}